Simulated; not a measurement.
{"formula": "Bi2O3", "space_group": "P2_1/c", "property": "band gap", "method": {"name": "HSE06, without phonons or spin–orbit coupling, but for the values that name the coupling", "program": "dft", "known_error": "In our tests on 56 compounds of Tl, Pb or Bi, HSE06 without spin–orbit coupling missed the measured gap by 0.5 eV on average, and was usually too wide."}, "notes": ["HSE06's band edges were sought on its k-mesh, at points where the ground state's bands lie at or near their edges, and where its own levels pointed to a narrower gap. So a place that symmetry doesn't fix is usually taken from those bands, and is only rough.", "The change that spin–orbit coupling makes to the gap is from HSE06 made self-consistent with it.", "HSE06's band edges weren't searched for again with the coupling, so its gap with that may really be narrower.", "In our tests on 16 gaps under 4 eV, HSE06 with the coupling was 0.2 eV narrower than measured on average, and it can be 1 eV narrower in an ionic crystal.", "Coordinates of k are in the reciprocal axes of the conventional cell."], "caution": "The crystal's structure or ground state is in some doubt; see the notes after the results.", "structure": {"cell": {"a": 9.309, "b": 7.342, "c": 10.114, "beta": 102.54}, "sites": [["Bi", "4e", 0.073, 0.1275, 0.1643], ["Bi", "4e", 0.2103, 0.5943, 0.0732], ["Bi", "4e", 0.2909, 0.1152, 0.9335], ["Bi", "4e", 0.4149, 0.5958, 0.8189], ["O", "4e", 0.0712, 0.1324, 0.825], ["O", "4e", 0.2163, 0.5614, 0.5748], ["O", "4e", 0.2217, 0.0466, 0.3434], ["O", "4e", 0.2683, 0.1966, 0.6136], ["O", "4e", 0.3068, 0.6419, 0.2838], ["O", "4e", 0.4187, 0.6481, 0.0304]], "relaxed_in": "r²SCAN", "starting_structure": "a calculated one from the Materials Project"}, "values": {"band_gap_eV": 3.34, "gap_type": "indirect", "valence_top_at": "near k = (0.47, 0.22, 0.04)", "conduction_bottom_at": "near k = (0.5, 0, −0.28)", "least_direct_gap_eV": 3.41, "least_direct_gap_at": "near k = (0.5, 0, −0.17)", "band_gap_with_spin_orbit_eV": 3.11, "least_direct_gap_with_spin_orbit_eV": 3.15}, "measured": ["Measured on Bi2O3 (tetragonal): band gap 2.78 eV.", "Measured on Bi2O3 (β, tetragonal, P-421c): band gap 2.58 eV.", "Measured on Bi2O3 (phase not stated): band gap 2.8 eV (n-type).", "Measured on Bi2O3 (α, monoclinic, P21/c): band gap 2.85 eV."], "ground_state": {"method": "r²SCAN", "program": "dft", "energy_above_hull_meV_per_atom": 10, "band_gap_eV": 2.74, "band_gap_with_spin_orbit_eV": 2.5, "magnetic_order": "none"}, "notes_on_the_results": {"notes": ["At their nearest, the two edges' k-points lie 0.24 Å⁻¹ apart.", "The remaining notes are on the crystal's structure and ground state.", "The crystal lies 10 meV per atom above another structure of this formula, a measured one (COD 1526458) in space group P2_1/c too but with its atoms arranged differently.", "The ground state's band edges weren't searched for again with spin–orbit coupling, so its gap with that may be too wide."]}, "run_times": {"this_property": ["HSE06 single point with band energies (40 atoms, 18 k-points, bands at 9 k-points): 86 s on 32 vCPUs (AMD EPYC).", "HSE06 single point with band energies (40 atoms, 8 k-points, bands at 3 k-points): 70 s on 16 vCPUs (AMD EPYC).", "HSE06+SOC single point with band energies (40 atoms, 8 k-points, bands at 3 k-points): 14 min on 32 vCPUs (Intel Xeon).", "Together these used 8.6 vCPU-hours."]}}